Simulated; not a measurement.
{"formula": "Ba3MgRu2O9", "space_group": "P6_3/mmc", "property": "magnetic ordering temperature, exchange couplings and magnons", "method": {"name": "r²SCAN linear response, with a classical Monte Carlo", "program": "The DFT code and UppASD 6.0.2"}, "notes": ["The spins are turned slightly, with all the electrons free to relax, and the energy is mapped on E = −Σ J e·e over pairs of unit vectors, so a positive J favours parallel spins.", "The magnons are from linear spin-wave theory without anisotropy.", "The Curie–Weiss temperature is much rougher than an ordering temperature, and can have the wrong sign where couplings compete.", "A coupling's neighbours are the number of such pairs that an atom of its first site has, on average.", "With the same couplings, quantum spins S would have mean-field and Curie–Weiss temperatures (S + 1)/S times as large as these classical ones.", "An element's sites are numbered as they come in the structure.", "The remaining notes are on the crystal's structure and ground state.", "r²SCAN can choose the wrong magnetic order, or give one to a crystal that really has none."], "caution": "Some of these results are doubtful; see the notes after them.", "values": {"neel_temperature_K": 124, "mean_field_temperature_K": 277, "curie_weiss_temperature_K": -376, "model_keeps_the_order": true, "magnon_bandwidth_meV": 63, "fastest_magnon_speed_km_per_s": 34, "slowest_magnon_speed_km_per_s": 7.7, "mean_spins_with_what_they_induce_μB": {"Ru": 2.77}, "chief_couplings": [{"pair": "Ru–Ru", "distance_Å": 2.73, "neighbours": 1, "spins": "opposed", "J_meV": -34.9}, {"pair": "Ru–Ru", "distance_Å": 5.48, "neighbours": 3, "spins": "opposed", "J_meV": -16.1}, {"pair": "Ru–Ru", "distance_Å": 5.77, "neighbours": 6, "spins": "parallel", "J_meV": -2.4}, {"pair": "Ru–Ru", "distance_Å": 6.39, "neighbours": 6, "spins": "opposed", "J_meV": -0.22}, {"pair": "Ru–Ru", "distance_Å": 7.83, "neighbours": 6, "spins": "parallel", "J_meV": 0.32}]}, "structure": {"cell": {"a": 5.773, "c": 14.167}, "sites": [["Ba", "2b", 0, 0, 0.25], ["Ba", "4f", "1/3", "2/3", 0.0905], ["Mg", "2a", 0, 0, 0], ["Ru", "4f", "1/3", "2/3", 0.6536], ["O", "6h", 0.5165, 0.033, 0.25], ["O", "12k", 0.1717, 0.3434, 0.5833]], "relaxed_in": "r²SCAN", "starting_structure": "a calculated one from the Materials Project"}, "ground_state": {"method": "r²SCAN", "program": "dft", "energy_above_hull_meV_per_atom": 0, "magnetic_order": "antiferromagnetic"}, "notes_on_the_results": {"notes": ["With all its spins parallel, the crystal lies 276 meV per spin above this order in r²SCAN, which is far more than in the model. So its spins don't follow the model, and none of these values can be relied on.", "In this calculation it is an insulator. The moment on O2 (0.24 μB) counts as induced, and not as a spin. Induced moments are by Hirshfeld's partitioning.", "All of one atom's couplings add up to: Ru +71.7 meV. In such a sum each counts as positive where it favours this order. The model fades them out between 7 and 14 Å, and each sum is of the faded ones, though the chief couplings are given whole. In the model, parallel spins lie 84 meV per spin above this order, with the structure held.", "In the model this order is stable against every small turn, so no spiral, canting or other order lies lower.", "The response is on a k-mesh of 50 points, with a smearing of 0.05 eV.", "Moments on 4d and 5d elements, here Ru, often shrink when they're turned far, which this model leaves out.", "The remaining notes are on the crystal's structure and ground state.", "Against the structure on which the magnetic orders were first compared, the lowest one's relaxation strains the crystal by up to 1.8% and shifts atoms by up to 0.11 Å.", "Without a U, the gap in r²SCAN of a compound with moments on an open d shell can be several times too narrow.", "The ground state leaves out spin–orbit coupling, which is strong on Ru, and can change or remove the moments, and with them the order and any gap."]}, "run_times": {"this_property": ["r²SCAN single point (30 atoms, 50 k-points, spin-polarised, light settings): 33 s on 4 vCPUs (AMD EPYC).", "r²SCAN single point with exchange couplings (30 atoms, 50 k-points, spin-polarised): 6.8 min on 16 vCPUs (Intel Xeon).", "UppASD, classical Heisenberg Monte Carlo temperature scan with the model's ground state and spin waves (4 spins and 220 couplings per cell, supercells of some thousands of spins): 1.8 min on 2 vCPUs (AMD EPYC).", "Together these used 1.9 vCPU-hours."]}}